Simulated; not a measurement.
{"formula": "Mg2AgSn", "space_group": "P4/mmm", "property": "surface energy and work function", "of": {"face": "(1 0 2)", "termination": "Mg, with AgSn at 0.17 Å beneath it as cut"}, "method": {"name": "r²SCAN on a slab", "program": "dft", "known_error": "In our r²SCAN tests, work functions were 0.2 eV too low on average and up to 0.7 (37 faces of 16 crystals), and five elements' mean surface energies within 21% of measurement; compounds' are untested."}, "notes": ["The surface stress is rough: in our test on one face of a metal, it went from 0.8 to 1.9 N/m with the mesh and the thickness.", "The slab is bare and stoichiometric. A learned potential (PET-OMat) chose its cut and starting positions, from which r²SCAN relaxed it. A reconstruction may have been missed, and no other thickness was tried.", "The values leave out spin–orbit coupling."], "caution": "The crystal's structure or ground state is in some doubt; see the notes after the results.", "structure": {"cell": {"a": 3.314, "c": 7.595}, "sites": [["Mg", "2g", 0, 0, 0.2158], ["Ag", "1c", 0.5, 0.5, 0], ["Sn", "1d", 0.5, 0.5, 0.5]], "relaxed_in": "r²SCAN", "starting_structure": "a calculated one from the Alexandria database", "slab": {"atoms": 28, "thickness_A": 17.5, "surface_cell": {"a": 3.31, "b": 10.08, "gamma": 90.0}}}, "values": {"surface_energy_J_per_m2": 0.56, "work_function_eV": 3.98, "tensile_surface_stress_averaged_over_directions_N_per_m": 1.7, "outer_atoms_move_out_from_slab_middle_A": {"Mg": 0.03}}, "ground_state": {"method": "r²SCAN", "program": "dft", "energy_above_hull_meV_per_atom": 91, "magnetic_order": "none"}, "notes_on_the_results": {"notes": ["The cut breaks 12.0 Mg–Ag (2.86 Å), 12.0 Mg–Sn (3.19 Å), 9.0 Mg–Mg (3.28 to 3.31 Å), 3.0 Ag–Ag (3.31 Å) and 3.0 Sn–Sn (3.31 Å) bonds per nm², for the two new faces together.", "The remaining notes are on the crystal's structure and ground state.", "Learned potentials relaxed some other structures of this formula and put them higher, and DFT didn't calculate them, so one may still be lower."]}, "run_times": {"this_property": ["The learned potential PET-OMat, first guess at the structure, which DFT may not use (4 atoms): 6 s on 4 vCPUs (AMD EPYC).", "The learned potential PET-OMat, screening and relaxations of candidate slabs, 3 runs (at most 112 atoms): from 21 s (1 face) to 3.0 min (14 faces) on 16 vCPUs, summing to 4.1 min.", "r²SCAN relaxation in a fixed cell, 4 runs (cell with vacuum): from 21 s (16 atoms, 66 k-points, 5 steps) to 92 s (28 atoms, 44 k-points, 8 steps) on 16 vCPUs, summing to 2.8 min.", "r²SCAN relaxation in a fixed cell (8 atoms, 121 k-points, cell with vacuum, 4 steps): 18 s on 4 vCPUs (Intel Xeon).", "r²SCAN single point, 5 runs: from 19 s (8 atoms, 1,377 k-points) to 65 s (28 atoms, 102 k-points, cell with vacuum) on 16 vCPUs (Intel Xeon), summing to 3.1 min.", "r²SCAN single point, 4 runs: from 16 s (4 atoms, 2,601 k-points) to 40 s (4 atoms, 2,652 k-points) on 4 vCPUs (Intel Xeon), summing to 1.9 min.", "Together these used 2.8 vCPU-hours.", "These runs were for 5 cuts of its faces together."]}}